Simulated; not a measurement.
{"formula": "Ca3Au3Al8", "space_group": "C2/m", "property": "electric field gradients and quadrupole couplings", "method": {"name": "r²SCAN", "program": "dft", "known_error": "These runs use's own PAW data, which differ from the ground state's."}, "notes": ["The gradients are for atoms at rest. Vzz is the tensor's principal value of largest size. A coupling is the size of eQVzz/h, for the isotope's tabulated quadrupole moment Q (Stone, IAEA, INDC(NDS)-0833, 2021). A site's number counts its element's sites in the structure's order.", "Spin–orbit coupling is left out, which can move the gradients at and beside Au. In our tests it moved some heavy elements' by next to nothing, and Bi's in Bi₂Se₃ by over half."], "caution": "Some of these results are doubtful; see the notes after them.", "values": {"sites": {"Ca1": {"Vzz_1e21_V_per_m2": -1.66, "asymmetry": 0.48, "isotope": "43Ca", "quadrupole_coupling_size_MHz": 1.63, "highest_NQR_line_MHz": 0.342}, "Ca2": {"Vzz_1e21_V_per_m2": 0.93, "asymmetry": 0.56, "isotope": "43Ca", "quadrupole_coupling_size_MHz": 0.916, "highest_NQR_line_MHz": 0.19}, "Au1": {"Vzz_1e21_V_per_m2": -3.49, "asymmetry": 0.13, "Vzz_axis": "at 84° to its shortest bond (to Al)", "isotope": "197Au", "quadrupole_coupling_size_MHz": 46.2, "highest_NQR_line_MHz": 23.2}, "Au2": {"Vzz_1e21_V_per_m2": 15.4, "asymmetry": 0.12, "Vzz_axis": "towards a neighbouring Al", "isotope": "197Au", "quadrupole_coupling_size_MHz": 204, "highest_NQR_line_MHz": 102}, "Al1": {"Vzz_1e21_V_per_m2": -1.7, "asymmetry": 0.57, "isotope": "27Al", "quadrupole_coupling_size_MHz": 6.02, "highest_NQR_line_MHz": 1.71}, "Al2": {"Vzz_1e21_V_per_m2": 2.0, "asymmetry": 0.02, "isotope": "27Al", "quadrupole_coupling_size_MHz": 7.1, "highest_NQR_line_MHz": 2.13}, "Al3": {"Vzz_1e21_V_per_m2": 0.79, "asymmetry": 0.43, "isotope": "27Al", "quadrupole_coupling_size_MHz": 2.79, "highest_NQR_line_MHz": 0.81}, "Al4": {"Vzz_1e21_V_per_m2": -1.37, "asymmetry": 0.02, "isotope": "27Al", "quadrupole_coupling_size_MHz": 4.87, "highest_NQR_line_MHz": 1.46}}}, "structure": {"cell": {"a": 15.953, "b": 4.423, "c": 9.558, "beta": 126.26}, "sites": [["Ca", "2a", 0, 0, 0], ["Ca", "4i", 0.2891, 0, 0.2899], ["Au", "2c", 0, 0, 0.5], ["Au", "4i", 0.3503, 0, 0.9927], ["Al", "4i", 0.1396, 0, 0.4253], ["Al", "4i", 0.1472, 0, 0.8656], ["Al", "4i", 0.3433, 0, 0.7119], ["Al", "4i", 0.5005, 0, 0.677]], "relaxed_in": "r²SCAN", "starting_structure": "a calculated one from the Alexandria database"}, "ground_state": {"method": "r²SCAN", "program": "dft", "energy_above_hull_meV_per_atom": 49, "magnetic_order": "none"}, "notes_on_the_results": {"notes": ["At Au1, a coarser mesh of k-points changes the gradient by 8%.", "By Löwdin's projections in the DFT code, Au1's d orbitals hold 9.53 electrons, and dxy + dx²−y² − (dxz + dyz)/2 − dz² is −0.03, with z along the axis of Vzz; Au2's d orbitals hold 9.55 electrons, and dxy + dx²−y² − (dxz + dyz)/2 − dz² is −0.04, with z along the axis of Vzz. These counts move charge from anions to cations, so they compare only between sites with like neighbours, and to about 0.03 electron. A positive imbalance makes Vzz more positive, but uneven p orbitals, which aren't counted, often outweigh it.", "The gradient at Au1 and Au2 is less sure than the known error says. Those of linear gold(I) were 11 to 38% too small, and those of square-planar gold(III) up to 1.9 mm/s off, most of all where the measured one is near zero.", "At Ca1, Ca2, Al1, Al2, Al3 and Al4, a coarser mesh of k-points may change the gradient by up to a quarter, or by 0.04 × 10²¹ V/m² where it is small."]}, "run_times": {"this_property": ["r²SCAN single point with electric field gradients (14 atoms, 675 k-points): 86 s on 4 vCPUs (Intel Xeon).", "r²SCAN single point with electric field gradients on a coarser k-mesh as a check (14 atoms, 360 k-points): 49 s on 4 vCPUs (Intel Xeon).", "r²SCAN single point (14 atoms, 360 k-points): 14 s on 16 vCPUs (AMD EPYC).", "Together these used 13 vCPU-minutes."]}}